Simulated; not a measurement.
{"formula": "LiNpSn2Br8", "space_group": "P2/m", "property": "Bader charges", "method": {"name": "r²SCAN+U (U = 1 eV on Np), with Bader's analysis of the density", "program": "our DFT code", "known_error": "In our tests on over 100 crystals, our DFT code's and VASP's mean charges of an element differed by 0.01 e in the median, and by about 0.3 e at most, in perchlorates, where our DFT code's match a calculation with all the electrons."}, "notes": ["Sites are numbered by element in the order of the structure's list, and are given only where an element's atoms differ by 0.05 e or more.", "A Bader charge is not an oxidation state: in a salt it's usually smaller, and in an alloy it also counts how the atoms share the space.", "Our own script averages the atoms' charges, and gives any maximum of the density on a bond between two like atoms of a non-metal or metalloid to those atoms.", "The values leave out spin–orbit coupling.", "The remaining notes are on the crystal's structure and ground state.", "The ground state's moments on neptunium are the spins alone, without the orbital moments that spin–orbit coupling brings. The real moments on neptunium, and their order, may be quite different, or they may vanish.", "With spin–orbit coupling a gap in r²SCAN+U is usually too narrow, so it needn't be nearer the real one than the gap without.", "r²SCAN+U can choose the wrong magnetic order, or give one to a crystal that really has none."], "caution": "The crystal's structure or ground state is in some doubt; see the notes after the results.", "structure": {"cell": {"a": 6.722, "b": 8.509, "c": 7.158, "beta": 92.54}, "sites": [["Li", "1a", 0, 0, 0], ["Np", "1b", 0, 0.5, 0], ["Sn", "2l", 0.5, 0.2383, 0.5], ["Br", "2m", 0.2633, 0, 0.6566], ["Br", "2n", 0.2363, 0.5, 0.671], ["Br", "4o", 0.2334, 0.2351, 0.1502]], "relaxed_in": "r²SCAN+U (U = 1 eV on Np)", "starting_structure": "a calculated one from the Alexandria database"}, "values": {"mean_charges_e": {"Li": 0.92, "Np": 2.01, "Sn": 1.22, "Br": -0.67}, "charges_of_unlike_sites_e": {"Br1": -0.61, "Br2": -0.67, "Br3": -0.71}, "mean_basin_volumes_Å3": {"Li": 4.3, "Np": 22.6, "Sn": 24.1, "Br": 41.0}}, "ground_state": {"method": "r²SCAN+U", "program": "our DFT code", "energy_above_hull_meV_per_atom": 48, "magnetic_order": "ferromagnetic", "kind_of_order_is_decided_in_this_method": false}, "notes_on_the_results": {"notes": ["The remaining notes are on the crystal's structure and ground state.", "The magnetic order is undecided, since the lowest states are too close to rank with confidence.", "The gap depends on the order: in r²SCAN+U and on the same k-points, another state, with opposed spins and no net moment, has a gap that is 0.12 eV wider."]}, "run_times": {"this_property": ["Our DFT code, r²SCAN+U single point with Bader charges (12 atoms, 96 k-points, spin-polarised): 69 s on 16 vCPUs (Intel Xeon)."]}}